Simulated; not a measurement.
{"formula": "Ag2InAlSe4", "space_group": "I-4", "property": "point defect", "of": {"defect": "Si on Al's site"}, "method": {"name": "r²SCAN+rVV10 supercell at one k-point, searched from several starting structures in PBEsol, corrected for its size, and set against HSE06's band edges", "program": "VASP 6.6.1, with our DFT code for the band edges and the permittivity, and pydefect 0.10.1 for the correction", "known_error": "Twenty donors' levels were 0.15 eV from measured ones on average, but the seven deeper than 0.1 eV were 0.4 off and the worst 1.4; formation energies were 0.5 eV off for Schottky and Frenkel pairs, nearly all in halides, and a like calculation of neutral oxygen vacancies was 0.8 eV off."}, "notes": ["Charges from +1 to −1 were calculated, in a supercell of 48 atoms whose images lie 11.1 Å apart. There, at one mean-value k-point, away from Γ, VASP relaxed eight defect structures with PBEsol, and then, with r²SCAN+rVV10, the best at each charge that the defect held. A relaxation stops, often at its first step in the second functional, once it is predicted to gain under 4 meV more in the first or 8 meV in the second, and that gain is counted. One that runs out of steps may have up to 50 meV left. The size correction (after Kumagai and Oba) uses a static permittivity of 9.6 to 9.7 by axis.", "Only the nearest neighbours are listed, so longer bonds may be left out.", "The remaining notes are on the crystal's structure and ground state.", "r²SCAN+rVV10 puts Cu's and Ag's filled d levels too high, so such a compound's gap is typically 0.6 to 1.1 eV too narrow, and can close."], "structure": {"cell": {"a": 6.051, "c": 11.316}, "sites": [["Ag", "2a", 0, 0, 0], ["Ag", "2c", 0, 0.5, 0.25], ["In", "2b", 0, 0, 0.5], ["Al", "2d", 0, 0.5, 0.75], ["Se", "8g", 0.2292, 0.2652, 0.632]], "relaxed_in": "r²SCAN+rVV10", "starting_structure": "a calculated one from the Materials Project"}, "values": {"host_band_gap_eV": 1.61, "stable_charges": [1, 0], "transition_levels": [{"charges": "+1/0", "above_valence_band_eV": 1.59, "below_conduction_band_eV": 0.02, "kind": "shallow donor"}], "formation_energy_with_fermi_level_at_valence_band_top_eV": {"+1": -0.33, "0": 1.25, "-1": 3.47}, "formation_energy_with_fermi_level_in_mid_gap_eV": 0.47, "growth_for_these_energies": {"favours_the_defect": "most", "chemical_potentials_from_elements_at_0_K_eV": {"Si": -0.86, "Al": -1.98}, "in_equilibrium_with": ["elemental Ag", "solid AgAlSe₂ from the Materials Project", "solid Ag₂In₂SiSe₆ from the Materials Project"]}}, "ground_state": {"method": "r²SCAN+rVV10", "program": "our DFT code", "energy_above_hull_meV_per_atom": 1, "magnetic_order": "none"}, "notes_on_the_results": {"notes": ["Aligned by the mean electrostatic potential, HSE06's valence-band top lies 0.38 eV below r²SCAN+rVV10's, and its conduction-band bottom 0.21 eV above r²SCAN+rVV10's, whose gap is 1.01 eV with the supercell's settings. Unless it is said below, a deep level stays put while those edges move, so its depth changes by that edge's shift.", "The level (+1/0) is shallow: no deeper state of its electron was found by a search that began in PBEsol, and a hydrogen-like model with a calculated band mass of 0.14 free-electron masses binds it by roughly 0.02 eV. No negative state was found to be stable in the gap (though the crossing (+1/−1) lies only 0.30 eV inside the conduction band).", "At a charge of +1, it has 4 Se at 2.30 Å, where Al had 4 Se at 2.39 Å.", "At a charge of −1 it or the atoms near it can rearrange, but the best such structure that was found misses being stable by 0.61 eV where it comes nearest: it has 3 Se at 2.42 to 2.45 Å and 1 Ag at 2.72 Å, where Al had 4 Se at 2.39 Å (of which 1 Se is now 3.84 Å away), and lies 1.7 Å off the site.", "At a charge of −1 the extra electrons spread widely from each of the search's usual starting structures that settled in PBEsol, whose conduction band lies too low. So two distorted starting structures were relaxed again at a k-point where that band lies 0.46 eV higher. The lowest structure that kept those electrons localised was relaxed in r²SCAN+rVV10 at the usual k-point, and kept them there too.", "With the Fermi level less than 0.33 eV above the valence-band top its energy is below zero, so it would form until it had pushed the Fermi level back."]}, "run_times": {"this_property": ["Our DFT code, r²SCAN single point, 2 runs (8 atoms): 12 s (200 k-points) and 14 s (4×4×4 k-mesh) on 4 vCPUs.", "Our DFT code, r²SCAN single point with band energies, 3 runs (8 atoms): from 7 s (5×5×5 k-mesh, bands at 4 k-points) to 13 s (4×4×4 k-mesh, bands at 3 k-points) on 4 vCPUs, summing to 31 s.", "Our DFT code, HSE06 single point with band energies (8 atoms, 75 k-points, bands at 2 k-points): 43 s on 16 vCPUs (AMD EPYC).", "Our DFT code, r²SCAN DFPT Γ-point phonons, permittivity and Born charges with their ground state (8 atoms, 5×5×5 k-mesh, 8×8×8 k-mesh for the density and further k-points of its own for the field's response): 3.4 min on 4 vCPUs (AMD EPYC).", "pydefect, finite-size charge corrections, 12 runs: 2 s each on 4 vCPUs, summing to 24 s.", "Its runs, timed or not, include those on the perfect crystal, and any on an element, but not those behind its hull of competing phases."]}}